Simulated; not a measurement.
{"formula": "Sr4Ta2O9", "space_group": "P-3c1", "property": "orbital make-up of the electronic states", "method": {"name": "r²SCAN, with Löwdin's projections of the states", "program": "our DFT code", "known_error": "In our tests on 61 crystals, our DFT code and VASP agreed within 0.05 eV on a centre and 1 point on a share nine times in ten, but another choice of orbitals often changes a share by 10 to 60% of itself, and typically moves a centre by 0.1 eV, or by 0.3 for an early metal's d and 0.7 for a metal's p."}, "notes": ["Our DFT code projects the states on free atoms' orbitals, made orthogonal by Löwdin's method, and our own script averages over energy, so counts and shares are approximate.", "A shell's centre is the mean energy of the middle 80% of its filled states, over all its element's atoms, and its marks are the means around their 10% and 90% points. Its count includes its share of the bonds, so a formally empty shell has one too.", "What a shell has below the lowest energy that is counted, as in the 2s bands of N, O and F, is left out, so its count can be short.", "Energies are from the valence-band top, and states are counted down to −12 eV. A shell may have gaps between its marks, so its centre is a mean and needn't be a level. Weight in a distant band can pull a mark far out, and the centre too.", "The shares of the highest filled and the lowest empty state are means over any states that are degenerate with them. Those within 0.3 eV can differ, since a flatter band nearby can outweigh that state.", "The rest of the states lies in shells that aren't named, such as most elements' outer s, or in no orbital, as between the atoms. At the lowest empty state it is so large that the named shells are a poor description. Most metals' empty p shells aren't projected on, so their neighbours' counts and shares take in part of that weight.", "The empty d shell of Sr is projected on for the shares, and not for the counts.", "The d shell of Sr is wide enough to take in part of the neighbours' states, so its weight in the filled states can be too high.", "These states are calculated without spin–orbit coupling, which would split Ta 5d.", "The remaining notes are on the crystal's structure and ground state.", "In a wide-gap oxide of Ti, V, Nb, Ta, Mo or W, the gap in r²SCAN is typically 0 to 15% below the measured edge of absorption, by our tests."], "values": {"filled_shells": {"Ta 5d": {"electrons_per_atom": 2.4, "centre_eV": -3.17, "lower_mark_eV": -3.8, "upper_mark_eV": -2.1}, "O 2p": {"electrons_per_atom": 5.1, "centre_eV": -1.8, "lower_mark_eV": -3.6, "upper_mark_eV": -0.4}}, "shares_within_0.3_eV_of_the_valence_band_top_percent": {"O 2p": 93, "Sr 4d": 3, "the rest": 3}, "shares_within_0.3_eV_of_the_conduction_band_bottom_percent": {"Ta 5d": 53, "Sr 4d": 26, "O 2p": 13, "the rest": 8}, "shares_of_the_highest_filled_state_percent": {"O 2p": 96, "Sr 4d": 1, "the rest": 3}, "shares_of_the_lowest_empty_state_percent": {"Sr 4d": 18, "Ta 5d": 9, "O 2p": 2, "the rest": 71}}, "structure": {"cell": {"a": 5.905, "c": 15.168}, "sites": [["Sr", "4d", "1/3", "2/3", 0.0286], ["Sr", "4d", "1/3", "2/3", 0.3008], ["Ta", "4c", 0, 0, 0.1487], ["O", "6f", 0.2478, 0, 0.25], ["O", "12g", 0.0437, 0.3103, 0.9079]], "relaxed_in": "r²SCAN", "starting_structure": "a calculated one from the Materials Project"}, "ground_state": {"method": "r²SCAN", "program": "our DFT code", "energy_above_hull_meV_per_atom": 42, "magnetic_order": "none"}, "notes_on_the_results": {"notes": ["The remaining notes are on the crystal's structure and ground state.", "The crystal lies 42 meV per atom above another structure of this formula, one from Alexandria in space group P2_1/c."]}, "run_times": {"this_property": ["Our DFT code, r²SCAN single point with density of states, 2 runs (30 atoms, 75 k-points, 484-point k-mesh for the density of states): 35 to 38 s each on 16 vCPUs (AMD EPYC).", "Of these, the runs added for the analysis of the shells (methods run: r²SCAN) used 9.3 vCPU-minutes.", "Of these, the runs added for the analysis of the band edges (methods run: r²SCAN) used 10 vCPU-minutes.", "A calculation may also rest on runs that weren't added for it."]}}